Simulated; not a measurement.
{"formula": "Ca3Ag6In5", "space_group": "Immm", "property": "Bader charges", "method": {"name": "r²SCAN, with Bader's analysis of the density", "program": "our DFT code", "known_error": "In our tests on over 100 crystals, our DFT code's and VASP's mean charges of an element differed by 0.01 e in the median, and by about 0.3 e at most, in perchlorates, where our DFT code's match a calculation with all the electrons."}, "notes": ["Sites are numbered by element in the order of the structure's list, and are given only where an element's atoms differ by 0.05 e or more.", "A Bader charge is not an oxidation state: in a salt it's usually smaller, and in an alloy it also counts how the atoms share the space.", "Our own script averages the atoms' charges, and gives any maximum of the density on a bond between two like atoms of a non-metal or metalloid to those atoms.", "Electrons between the atoms, as in an electride, count as an atom's unless the density has a maximum there."], "values": {"mean_charges_e": {"Ca": 1.41, "Ag": -0.57, "In": -0.16}, "charges_of_unlike_sites_e": {"Ag1": -0.43, "Ag2": -0.64, "In1": 0.05, "In2": -0.21}, "mean_basin_volumes_Å3": {"Ca": 15.4, "Ag": 23.7, "In": 26.8}}, "structure": {"cell": {"a": 4.76, "b": 9.854, "c": 13.745}, "sites": [["Ca", "2a", 0, 0, 0], ["Ca", "4i", 0, 0, 0.3082], ["Ag", "4h", 0, 0.19, 0.5], ["Ag", "8l", 0, 0.2756, 0.1228], ["In", "2d", 0.5, 0, 0.5], ["In", "8l", 0, 0.3516, 0.327]], "relaxed_in": "r²SCAN", "starting_structure": "a calculated one from the Alexandria database"}, "ground_state": {"method": "r²SCAN", "program": "our DFT code", "energy_above_hull_meV_per_atom": 19, "magnetic_order": "none"}, "run_times": {"this_property": ["Our DFT code, r²SCAN single point with Bader charges (14 atoms, 288 k-points): 10 s on 16 vCPUs (AMD EPYC)."]}}